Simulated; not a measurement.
{"formula": "Mg2Ag4Ga5", "space_group": "Immm", "property": "Bader charges", "method": {"name": "r²SCAN, with Bader's analysis of the density", "program": "our DFT code", "known_error": "In our tests on over 100 crystals, our DFT code's and VASP's mean charges of an element differed by 0.01 e in the median, and by about 0.3 e at most, in perchlorates, where our DFT code's match a calculation with all the electrons."}, "notes": ["Sites are numbered by element in the order of the structure's list, and are given only where an element's atoms differ by 0.05 e or more.", "A Bader charge is not an oxidation state: in a salt it's usually smaller, and in an alloy it also counts how the atoms share the space.", "Our own script averages the atoms' charges, and gives any maximum of the density on a bond between two like atoms of a non-metal or metalloid to those atoms.", "Electrons between the atoms, as in an electride, count as an atom's unless the density has a maximum there."], "values": {"mean_charges_e": {"Mg": 1.53, "Ag": -0.66, "Ga": -0.09}, "charges_of_unlike_sites_e": {"Ga1": -0.47, "Ga2": 0.01}, "mean_basin_volumes_Å3": {"Mg": 7.7, "Ag": 21.9, "Ga": 19.1}}, "structure": {"cell": {"a": 5.181, "b": 8.553, "c": 8.969}, "sites": [["Mg", "4i", 0, 0, 0.195], ["Ag", "8l", 0, 0.3248, 0.2635], ["Ga", "2b", 0, 0.5, 0.5], ["Ga", "8n", 0.2532, 0.3403, 0]], "relaxed_in": "r²SCAN", "starting_structure": "a calculated one from the Alexandria database"}, "ground_state": {"method": "r²SCAN", "program": "our DFT code", "energy_above_hull_meV_per_atom": 53, "magnetic_order": "none"}, "run_times": {"this_property": ["Our DFT code, r²SCAN single point with Bader charges (11 atoms, 500 k-points): 13 s on 16 vCPUs (AMD EPYC)."]}}